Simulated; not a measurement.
{"formula": "PdAg2S", "space_group": "Cmcm", "property": "Seebeck coefficient against doping and temperature", "of": {"carriers": "electrons"}, "method": {"name": "Boltzmann equation at a constant relaxation time, on HSE06's bands with spin–orbit coupling, as our own script fitted them to its levels and r²SCAN's", "program": "The DFT code and BoltzTraP2 26.3.1", "known_error": "In our tests on five undoped semimetals at 300 K, it had the wrong sign in two, and missed the measured coefficients by 8 to 79 μV/K, while it gave another, Fe₂VAl, a false gap of about 1 eV. In later tests with the DFT code on ScAs and WSi₂, whose bands overlap by over 1 eV, it had the right signs, and missed their small coefficients by up to 7 μV/K. Our only test on a doped crystal whose bands overlap by over 0.1 eV in r²SCAN was Cu₃SbSe₄, which is really a semiconductor, and there it missed measured coefficients by up to 370 μV/K."}, "notes": ["BoltzTraP2 interpolated the bands from 771 k-points that symmetry leaves distinct, and misses further points near the edges by about 2 meV.", "Each mass is that of one parabolic band with as many electrons and the same conductivity or Seebeck coefficient. Those are of the electrons alone, and count the undoped crystal's own among them.", "The values without an axis are for grains of all orientations side by side.", "While one sign of carrier conducts, the coefficient depends on how the relaxation time changes with energy, and not on its length. The second set of values has scattering in proportion to the density of states, which in doped crystals missed measurements by more, nearly always falling short, and sometimes had the wrong sign. Among undoped semimetals it had the measured sign in CoSi, NbP, NbAs, TaAs and ScAs, but on r²SCAN's bands not in Fe₂VAl.", "Doping only moves the Fermi level in the static crystal's bands, which is crude at 10²¹ per cm³. Phonon drag and polarons are left out, and whether the crystal can be so doped or so heated isn't calculated.", "The remaining notes are on the crystal's structure and ground state.", "r²SCAN puts Cu's and Ag's filled d levels too high, so such a compound's gap is typically 0.6 to 1.1 eV too narrow, and can close."], "caution": "Some of these results are doubtful; see the notes after them.", "structure": {"cell": {"a": 8.034, "b": 5.817, "c": 5.949}, "sites": [["Pd", "4a", 0, 0, 0], ["Ag", "8g", 0.1917, 0.3285, 0.25], ["S", "4c", 0, 0.6951, 0.25]], "relaxed_in": "r²SCAN", "starting_structure": "a calculated one from the Open Quantum Materials Database"}, "values": {"net_doping_per_cm3": [1e+18, 1e+19, 1e+20, 1e+21], "seebeck_coefficient_microvolt_per_K": {"300 K": [2, 2, 2, -11], "600 K": [2, 2, 1, -20], "900 K": [0, 0, -2, -27]}, "seebeck_coefficient_with_scattering_by_density_of_states_microvolt_per_K": {"300 K": [8, 8, 7, -15], "600 K": [12, 12, 8, -21], "900 K": [13, 12, 9, -19]}, "seebeck_coefficient_by_axis_microvolt_per_K": {"a": {"300 K": [-9, -9, -8, 5], "600 K": [-16, -16, -14, -1], "900 K": [-23, -23, -21, -25]}, "b": {"300 K": [2, 2, 0, -20], "600 K": [0, -1, -4, -34], "900 K": [-4, -5, -10, -44]}, "c": {"300 K": [4, 4, 4, -11], "600 K": [5, 5, 5, -17], "900 K": [5, 5, 3, -22]}}, "conductivity_over_relaxation_time_1e18_per_ohm_m_s": {"300 K": [84, 84, 83, 92], "600 K": [85, 85, 84, 95], "900 K": [87, 87, 86, 98]}, "conductivity_over_relaxation_time_by_axis_1e18_per_ohm_m_s": {"a": {"300 K": [26, 26, 26, 28], "600 K": [25, 25, 26, 28], "900 K": [25, 25, 25, 29]}, "b": {"300 K": [50, 50, 50, 70], "600 K": [52, 52, 52, 71], "900 K": [56, 56, 56, 74]}, "c": {"300 K": [180, 180, 170, 180], "600 K": [180, 180, 170, 190], "900 K": [180, 180, 180, 190]}}, "undoped_seebeck_coefficient_microvolt_per_K": {"300 K": 2, "600 K": 2, "900 K": 0}, "undoped_seebeck_coefficient_with_scattering_by_density_of_states_microvolt_per_K": {"300 K": 8, "600 K": 12, "900 K": 13}, "undoped_seebeck_coefficient_by_axis_microvolt_per_K": {"a": {"300 K": -9, "600 K": -16, "900 K": -23}, "b": {"300 K": 2, "600 K": 0, "900 K": -4}, "c": {"300 K": 4, "600 K": 5, "900 K": 5}}, "undoped_conductivity_over_relaxation_time_1e18_per_ohm_m_s": {"300 K": 84, "600 K": 85, "900 K": 87}, "undoped_conductivity_over_relaxation_time_by_axis_1e18_per_ohm_m_s": {"a": {"300 K": 26, "600 K": 25, "900 K": 25}, "b": {"300 K": 50, "600 K": 52, "900 K": 56}, "c": {"300 K": 180, "600 K": 180, "900 K": 180}}, "undoped_carriers_of_each_sign_per_cm3": {"300 K": 3.8e+20, "600 K": 4e+20, "900 K": 4.3e+20}, "fermi_level_above_the_conduction_band_bottom_eV": {"300 K": [0.44, 0.44, 0.46, 0.66], "600 K": [0.44, 0.44, 0.46, 0.66], "900 K": [0.44, 0.44, 0.46, 0.66]}, "conductivity_mass_in_electron_masses": {"300 K": [0.26, 0.26, 0.27, 0.33], "600 K": [0.27, 0.27, 0.28, 0.33], "900 K": [0.28, 0.28, 0.29, 0.35]}, "seebeck_mass_in_electron_masses": {"300 K": [0.59, 0.59, 0.6, 0.63], "600 K": [0.59, 0.59, 0.6, 0.62], "900 K": [0.59, 0.59, 0.6, 0.64]}, "highest_power_factor_over_relaxation_time_1e10_W_per_m_K2_s": {"300 K": 1.2, "600 K": 3.8, "900 K": 7.4}, "doping_at_that_power_factor_per_cm3": {"300 K": 1e+21, "600 K": 1e+21, "900 K": 1e+21}, "seebeck_coefficient_at_that_power_factor_microvolt_per_K": {"300 K": -11, "600 K": -20, "900 K": -27}, "overlap_of_these_bands_eV": 0.71}, "ground_state": {"method": "r²SCAN", "program": "dft", "energy_above_hull_meV_per_atom": 38, "magnetic_order": "none"}, "notes_on_the_results": {"notes": ["The bands are r²SCAN's, corrected by a fit to HSE06's own levels at 54 k-points. Near the edges the fit misses a point that is left out of it by about 19 meV, on average.", "The bands have an overlap of 0.71 eV, against an overlap of 0.60 eV in r²SCAN with spin–orbit coupling. A narrow gap or an overlap can change much with the method, and these results with it. HSE06 was made self-consistent on a thin k-mesh, which can widen a narrow gap by about 0.05 eV.", "Within 0.3 eV of their bottom, the conduction bands have minima at a point near k = (0.83, 0, 0) (2 valleys) and at a point near k = (0, 0.14, 0) (2 valleys, 0.23 eV higher). Here k is in the reciprocal axes of the conventional cell. Valleys with a barrier of under 15 meV between them count as one.", "If the real crystal has a gap, even HSE06 may leave it too narrow or closed, since the structure was relaxed without one, which can move the bonds that set it.", "The undoped crystal's own electrons and holes change the coefficient by 10 μV/K or more up to 10²⁰ per cm³ at 300 K, up to 10²¹ at 600 K and up to 10²¹ at 900 K, and the second set's often at heavier doping and lower temperature too. Those values, of which some even have their sign reversed, hang on the overlap, and on giving electrons and holes the same relaxation time.", "The undoped values hang on the overlap, and the coefficient above all on the assumption that electrons and holes have the same relaxation time.", "The highest power factor is sought among the dopings of 10¹⁷ to 10²¹ per cm³ that give the coefficient the carriers' own sign, and leave the Fermi level within 0.5 eV of the overlap. At 300, 600 and 900 K it is still rising at one of those limits. At 300, 600 and 900 K its coefficient is under 100 μV/K in size, so the carriers' own conduction of heat would leave a poor thermoelectric."]}, "run_times": {"this_property": ["r²SCAN+SOC single point with band energies, 14 runs (8 atoms, 392 k-points): from 17 s (bands at 4 k-points) to 42 s (bands at 85 k-points) on 16 vCPUs (AMD EPYC), summing to 6.4 min.", "Gaussian-process model of a hybrid's correction to the bands, 4 runs: 2 s each on 4 vCPUs (AMD EPYC), summing to 8 s.", "HSE06+SOC single point with band energies, 3 runs (8 atoms, 36 k-points, light settings): from 5.1 min (bands at 12 k-points) to 7.0 min (bands at 18 k-points) on 16 vCPUs (AMD EPYC), summing to 18 min.", "BoltzTraP2, band interpolation and Boltzmann transport (8 atoms, 6 bands, 771 irreducible k-points): 34 s on 4 vCPUs (AMD EPYC).", "BoltzTraP2, band interpolation and search for valleys (8 atoms, 6 bands, 771 irreducible k-points): 28 s on 4 vCPUs (AMD EPYC).", "Together these used 6.5 vCPU-hours."]}}